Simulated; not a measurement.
{"property": "formation energy and charge levels of a defect in a 2D semiconductor or insulator", "host": "monolayer WSe₂ (2H) under 2% biaxial compression", "formula": "WSe2", "defect": "an adatom of In", "symbol": "In_ad", "series": ["Adatoms on monolayer WSe₂ under 2% biaxial compression, with what is put in changing", "In_ad in monolayer WSe₂, with the biaxial strain changing"], "method": "Plane-wave PAW DFT in our DFT code, on a free-standing monolayer that repeats only in its plane, with no symmetry and no vibrations. r²SCAN+rVV10 made 90 rough relaxations in a cell of 48 sites at one k-point, from different sites, remade bonds, random moves and net spins, and from the lowest neutral shapes among 120 relaxations in a learned potential. The search had no starts from the learned potential PET-MAD. In 3,051 other cases its starts gave a neutral form over 0.1 eV (4% of a typical gap) below the other first starts' in 1.0%, and such a form of another defect in 2.4%. That test covered only neutral states. r²SCAN+rVV10 relaxed the lowest few at each charge in the main cell of 108 sites at Γ, and HSE06, which has no dispersion here, relaxed the lowest few of those, and each charge's shape at the next. r²SCAN+rVV10 also tried HSE06's lowest. rev-vdW-DF2 relaxed only r²SCAN+rVV10's lowest, or failing that HSE06's. Each of these three functionals has its own lattice, which is strained and held. Forces were brought under 0.025 eV/Å. The charges from −2 to +2 were tried. The screened hybrid is a single point on HSE06's structure. It is r²SCAN with a share of exact exchange that follows the sheet's calculated screening, from 7% at short range to 100% at long range. Spin–orbit coupling is only in the values that name it, which are single points with any moment along the normal. Each listed charge's lowest state in the main cell was tested by our DFT code's search for lower electronic states. A charged cell is corrected to a lone defect by our own form of the dielectric-slab correction (after Komsa and others, Phys. Rev. X 4, 031044), with r²SCAN+rVV10's static polarisabilities and the far atoms' potentials.", "lab_check_and_known_error": "This kind missed its lab check for levels, sites and ionisation energies, and passed it for the type of doping. The levels were measured by tunnelling in Mo and W dichalcogenides on substrates, while these sheets are free, and are themselves uncertain by 0.1 to 0.35 eV. With spin–orbit shifts added, HSE06's one-electron levels missed 21 measured depths by 0.30 eV on average (14% of the gap, against a mark of 10%), mostly by being shallower, and ordered 87% of clearly different pairs rightly. Its charge transition levels missed 12 by 0.29 eV (15%), the screened hybrid's by 0.27 (14%), and both ordered only 55% rightly. HSE06 had the measured type of doping in 24 of 26 cases, and the site, shape or spin in 10 of 14, some of them measured on thicker crystals, and two hosts' ionisation energies missed by 3% on average. Before doubtful measurements were set aside those were 25 of 29, 10 of 15 and, for three hosts, 6%. No formation energy was checked against a measurement. In r²SCAN+rVV10, and mostly in Mo and W dichalcogenides, a cell about twice as large moved formation energies and levels by 0.02 eV on average (under 1% of the mean energy or gap), though a shallow carrier's can move by 0.2. In that functional VASP repeated 49 formation energies to 0.02 eV on average (0.7% of their mean size), and 99 levels to under 0.01 eV (0.3% of the gap). In 59 cases from across this kind, a search with three times the starts found an HSE06 state that was over 0.1 eV lower (4% of a typical gap) at 10 of 195 charges, by up to 0.85 eV, though at none in a Mo or W dichalcogenide.", "definitions": "A defect counts as named while its guests stay near their sites and no other atom leaves its own by most of a bond. Other defects of the same atoms, such as swaps, weren't searched in full. Charge transition levels are thermodynamic, between the lowest shapes and spins found at each charge, and include the weakly screened energy of charging a sheet in vacuum. Of the band gaps, only the screened hybrid's and G₀W₀'s have that energy too, so a level just beyond another method's edge (a negative depth) can be inside a free sheet's gap. The screened hybrid's depths can be a few tenths of an eV too large, as its gap is mostly wider than G₀W₀'s and lacks spin–orbit coupling. A substrate or a dielectric would narrow the gap, and make donors and acceptors shallower. A carrier spreads over the cell if its mean weight on the outer half of the atoms is over 60% of that on all. A charge that is only such a carrier isn't counted, and a method that doesn't hold a charge has no value for its levels. A defect that is positive at mid-gap acts as a donor, and one that is negative as an acceptor, while a neutral one may still be a deep trap. There two charges are given where a level lies within 0.1 eV, and a neutral defect's spread carrier counts as given up. The screening length is 2π times the in-plane polarisability. One-electron levels are Kohn–Sham eigenvalues above that method's valence band, aligned by the far atoms with no charge correction. They're among the ten bands on either side of the last filled one, less those that spread over the cell. Without spin or spin–orbit coupling each holds two electrons. HSE06's solid reservoirs have r²SCAN+rVV10's cells, which are scaled to its own minimum unless they hold layers, chains or molecules. In a limit that is rich in one of the host's elements, the monolayer sets the other's, and no further compound is considered. A method in which the monolayer is unstable against its elements has no such limits. Heights count from the bent sheet, and nearest atoms are in Å from the defect's middle, with z along the normal. Moments are Hirshfeld's. A small v is a vacancy.", "notes": ["In_ad(-1) is counted, in r²SCAN+rVV10 and the runs that start from it, with another shape. There: One In lies 2.37 Å beyond the sheet's outer plane of atoms, bridging two atoms, with 2 Se at 2.88 Å.", "At the charge +2, r²SCAN+rVV10 didn't hold a further hole at the defect.", "At the charge -2, r²SCAN+rVV10 didn't hold a further electron at the defect."], "host_values": {"lattice_constants_Å": {"HSE06": [3.221], "r²SCAN+rVV10": [3.233], "rev-vdW-DF2": [3.238]}, "bonds_in_HSE06_Å": {"W–Se": [2.51]}, "band_gap_eV": {"HSE06": 2.15, "screened hybrid": 2.67, "r²SCAN+rVV10": 1.77, "rev-vdW-DF2": 1.55, "r²SCAN+rVV10 with spin–orbit coupling": 1.42}, "valence_band_from_the_vacuum_eV": {"HSE06": -5.4, "screened hybrid": -5.7, "r²SCAN+rVV10": -5.26, "rev-vdW-DF2": -5.24, "r²SCAN+rVV10 with spin–orbit coupling": -5.03}, "static_screening_length_in_r²SCAN+rVV10_Å": 43.5, "formation_energy_eV_per_formula_unit": {"HSE06": -1.9, "r²SCAN+rVV10": -1.58, "rev-vdW-DF2": -1.44}}, "formation_energy_when_neutral_eV": {"from solid In (I4/mmm)": {"HSE06": 1.76, "r²SCAN+rVV10": 1.71, "rev-vdW-DF2": 1.45}}, "energy_released_as_the_free_neutral_atom_joins_the_sheet_eV": {"HSE06": 0.55, "r²SCAN+rVV10": 0.93, "rev-vdW-DF2": 0.98}, "charge_with_the_Fermi_level_at_mid_gap": {"HSE06": "+1", "screened hybrid": "+1", "r²SCAN+rVV10": "+1", "rev-vdW-DF2": "+1"}, "charges_stable_within_the_gap": {"HSE06": [1, 0], "screened hybrid": [1, 0, -1]}, "charge_transition_levels": [{"transition": "(+1/0)", "from_the_vacuum_eV": {"HSE06": -3.99, "screened hybrid": -4.07, "r²SCAN+rVV10": -4.12, "rev-vdW-DF2": -4.29, "r²SCAN+rVV10 with spin–orbit coupling": -4.14}, "above_the_valence_band_eV": {"HSE06": 1.41, "screened hybrid": 1.63, "r²SCAN+rVV10": 1.15, "rev-vdW-DF2": 0.94, "r²SCAN+rVV10 with spin–orbit coupling": 0.89}, "below_the_conduction_band_eV": {"HSE06": 0.74, "screened hybrid": 1.04, "r²SCAN+rVV10": 0.62, "rev-vdW-DF2": 0.6, "r²SCAN+rVV10 with spin–orbit coupling": 0.53}}, {"transition": "(0/-1)", "caution": "Some of these results are doubtful; see the notes after them.", "from_the_vacuum_eV": {"HSE06": -3.14, "screened hybrid": -3.22, "r²SCAN+rVV10": -3.31, "rev-vdW-DF2": -3.5, "r²SCAN+rVV10 with spin–orbit coupling": -3.32}, "above_the_valence_band_eV": {"HSE06": 2.26, "screened hybrid": 2.48, "r²SCAN+rVV10": 1.96, "rev-vdW-DF2": 1.74, "r²SCAN+rVV10 with spin–orbit coupling": 1.7}, "below_the_conduction_band_eV": {"HSE06": -0.11, "screened hybrid": 0.18, "r²SCAN+rVV10": -0.19, "rev-vdW-DF2": -0.19, "r²SCAN+rVV10 with spin–orbit coupling": -0.28}, "notes_on_the_results": {"caution": ["At the charge -1, r²SCAN+rVV10 has another shape or spin than HSE06, and rev-vdW-DF2 starts from that."]}}], "agreement_of_the_methods": "HSE06, r²SCAN+rVV10 and rev-vdW-DF2 agree on the sign of the formation energy from the elements, and span 0.31 eV, or 18% of the largest. HSE06, screened hybrid, r²SCAN+rVV10 and rev-vdW-DF2 agree on its charge at mid-gap. From the vacuum, the 4 functionals' (+1/0) levels span 0.30 eV, or 14% of HSE06's gap. From the vacuum, the 4 functionals' (0/-1) levels span 0.36 eV, or 17% of HSE06's gap.", "states": [{"charge": 1, "method": "HSE06", "net_spin_μB": 0, "structure": "One In lies 2.43 Å beyond the sheet's outer plane of atoms, in line with a site of W along the normal, with 3 Se at 3.08 Å.", "Bader_charges_e": ["In +0.75"], "one_electron_levels_in_the_gap_eV": {"HSE06": ["1.94 (×3): empty, 41% on Se, 40% on W, 19% on In"], "r²SCAN+rVV10 with spin–orbit coupling": ["1.25 (×2): empty", "1.35 (×2): empty"]}, "charge_correction_eV": 0.96, "nearest_atoms": ["In 0.00 0.00 4.14", "Se 0.00 1.89 1.70", "Se 1.63 -0.95 1.70", "Se -1.64 -0.95 1.70", "W 0.00 0.00 0.04"], "next_states_found": [{"higher_by_eV": {"HSE06": 0.12}, "net_spin_μB": 0, "structure": "One In lies 2.52 Å beyond the sheet's outer plane of atoms, in a hollow, with 3 Se at 3.15 Å."}]}, {"charge": 0, "method": "HSE06", "net_spin_μB": 1, "structure": "One In lies 2.54 Å beyond the sheet's outer plane of atoms, bridging two atoms, with 2 Se at 3.02 Å.", "largest_moments_μB": ["In 0.35", "W 0.08"], "Bader_charges_e": ["In +0.45"], "one_electron_levels_in_the_gap_eV": {"HSE06": ["1.64: up, filled, 35% on Se, 34% on In, 31% on W"], "r²SCAN+rVV10 with spin–orbit coupling": ["1.17: filled"]}, "nearest_atoms": ["In 0.00 0.00 4.23", "Se 0.99 -1.30 1.69", "Se -0.63 1.51 1.69", "Se -2.24 -1.29 1.72", "Se 2.60 1.50 1.72"]}, {"charge": -1, "method": "HSE06", "net_spin_μB": 0, "structure": "One In lies 2.42 Å beyond the sheet's outer plane of atoms, in a hollow, with 3 Se at 2.98 (×2) and 3.13 Å.", "Bader_charges_e": ["In +0.48"], "one_electron_levels_in_the_gap_eV": {"HSE06": ["1.55: filled, 46% on W, 41% on Se, 13% on In"], "r²SCAN+rVV10 with spin–orbit coupling": ["1.19 (×2): filled"]}, "charge_correction_eV": 0.74, "nearest_atoms": ["In 0.00 0.00 4.12", "Se 1.32 -1.08 1.67", "Se -0.28 1.69 1.67", "Se -1.88 -1.08 1.86", "W -0.44 -0.25 0.01", "Se 2.97 1.72 1.71"], "next_states_found": [{"higher_by_eV": {"HSE06": 0.0}, "net_spin_μB": 0, "structure": "One In lies 2.44 Å beyond the sheet's outer plane of atoms, bridging two atoms, with 2 Se at 2.94 Å."}, {"higher_by_eV": {"HSE06": 0.06}, "net_spin_μB": 2, "structure": "One In lies 2.58 Å beyond the sheet's outer plane of atoms, bridging two atoms, with 2 Se at 2.96 and 3.10 Å."}]}], "lowest_neutral_shapes_of_the_search": [{"method": "r²SCAN+rVV10, roughly, in the small cell", "above_the_lowest_eV": 0.0, "net_spin_μB": 1, "structure": "One In lies 2.45 Å beyond the sheet's outer plane of atoms, bridging two atoms, with 2 Se at 2.94 and 2.99 Å."}, {"method": "r²SCAN+rVV10, roughly, in the small cell", "above_the_lowest_eV": 0.01, "net_spin_μB": 1, "structure": "One In lies 2.35 Å beyond the sheet's outer plane of atoms, in line with a site of W along the normal, with 3 Se at 2.87, 3.10 and 3.13 Å."}], "run_times": ["r²SCAN+rVV10 single point in our DFT code (48 atoms): 22 s on 4 vCPUs (AMD EPYC).", "r²SCAN+rVV10 rough relaxations of the search, up to eight in turn, in our DFT code, 19 runs (49 atoms): 85 to 16,158 s each on 4 vCPUs (AMD EPYC 9755).", "relaxations with a learned potential, and not DFT (49 atoms): 4 s on one shared H100.", "r²SCAN+rVV10 single point in our DFT code, 5 runs (108 to 109 atoms): 75 to 184 s each on 16 vCPUs (AMD EPYC 9755, Intel Xeon, Intel Xeon 6975P-C).", "r²SCAN+rVV10 relaxation in our DFT code, 13 runs (109 atoms): 102 to 2,248 s each on 16 vCPUs (AMD EPYC 9755).", "HSE06 single point in our DFT code (108 atoms): 206 s on 16 vCPUs (Intel Xeon).", "HSE06 relaxation in our DFT code, 10 runs (109 atoms): 12 to 38 s each on one H100.", "HSE06 search for a lower electronic state in our DFT code, 4 runs (109 atoms): 47 to 69 s each on one H100.", "r²SCAN+rVV10 search for a lower electronic state in our DFT code, 4 runs (109 atoms): 458 to 658 s each on 16 vCPUs (AMD EPYC 9755, Intel Xeon 6975P-C).", "screened hybrid single point in our DFT code (108 atoms): 26 s on one H100.", "screened hybrid single point with a search for a lower electronic state in our DFT code, 3 runs (109 atoms): 57 to 105 s each on one H100.", "rev-vdW-DF2 single point in our DFT code (108 atoms): 39 s on 16 vCPUs (Intel Xeon).", "rev-vdW-DF2 relaxation with a search for a lower electronic state in our DFT code, 3 runs (109 atoms): 132 to 323 s each on 16 vCPUs (AMD EPYC 9755).", "r²SCAN+rVV10 spin–orbit single point in our DFT code (108 atoms): 21 s on one H100.", "r²SCAN+rVV10 spin–orbit single point with a search for a lower electronic state in our DFT code, 3 runs (109 atoms): 21 to 37 s each on one H100."]}